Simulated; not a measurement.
{"formula": "C4H5ON2I", "space_group": "P-1", "property": "Seebeck coefficient against doping and temperature", "of": {"carriers": "electrons"}, "method": {"name": "Boltzmann equation at a constant relaxation time, on r²SCAN's bands with spin–orbit coupling and without rVV10", "program": "The DFT code and BoltzTraP2 26.3.1", "known_error": "In our only tests with gaps over 1 eV in r²SCAN, on three oxides and TiCoSb, whose gaps reach 2.2 eV, it fell short of all 14 measured coefficients, typically by a third."}, "notes": ["BoltzTraP2 interpolated the bands from 365 k-points that symmetry leaves distinct, and misses further points near the edges by about 1 meV.", "Each mass is that of one parabolic band with as many electrons and the same conductivity or Seebeck coefficient.", "While one sign of carrier conducts, the coefficient depends on how the relaxation time changes with energy, and not on its length. The second set of values has scattering in proportion to the density of states, which in doped crystals missed measurements by more, nearly always falling short, and sometimes had the wrong sign.", "The highest power factor is sought among the dopings of 10¹⁷ to 10²¹ per cm³ that give the coefficient the carriers' own sign, and leave the Fermi level within 0.5 eV of the gap.", "Doping only moves the Fermi level in the static crystal's bands, which is crude at 10²¹ per cm³. Phonon drag and polarons are left out, and whether the crystal can be so doped or so heated isn't calculated.", "The remaining notes are on the crystal's structure and ground state.", "In a crystal of molecules, the gap in r²SCAN+rVV10 was typically 35 to 45% narrower than by G₀W₀ in our tests."], "caution": "Some of these results are doubtful; see the notes after them.", "structure": {"cell": {"a": 6.316, "b": 7.301, "c": 7.379, "alpha": 96.99, "beta": 98.24, "gamma": 113.7}, "sites": [["C", "2i", 0.0457, 0.1007, 0.2597], ["C", "2i", 0.1229, 0.0949, 0.78], ["C", "2i", 0.2517, 0.0942, 0.3602], ["C", "2i", 0.374, 0.1892, 0.8758], ["H", "2i", 0.3935, 0.1503, 1.0137], ["H", "2i", 0.4019, 0.7766, 0.5079], ["H", "2i", 0.4476, 0.3544, 0.8909], ["H", "2i", 0.4781, 0.1347, 0.7964], ["H", "2i", 0.5029, 0.3806, 0.3823], ["O", "2i", 0.0305, 0.2152, 0.7112], ["N", "2i", 0.2106, 0.9048, 0.3764], ["N", "2i", 0.461, 0.2554, 0.4398], ["I", "2i", 0.0069, 0.3573, 0.2084]], "relaxed_in": "r²SCAN+rVV10", "starting_structure": "a measured one from the Crystallography Open Database"}, "values": {"net_doping_per_cm3": [1e+18, 1e+19, 1e+20, 1e+21], "seebeck_coefficient_microvolt_per_K": {"300 K": [-663, -465, -270, -90], "600 K": [-730, -532, -334, -138], "900 K": [-761, -563, -364, -166]}, "seebeck_coefficient_with_scattering_by_density_of_states_microvolt_per_K": {"300 K": [-616, -419, -229, -94], "600 K": [-714, -516, -320, -135], "900 K": [-748, -550, -352, -154]}, "seebeck_coefficient_by_axis_microvolt_per_K": {"best conducting": {"300 K": [-666, -468, -273, -92], "600 K": [-732, -533, -335, -139], "900 K": [-761, -563, -364, -165]}, "second": {"300 K": [-619, -421, -224, -74], "600 K": [-712, -514, -322, -157], "900 K": [-784, -586, -389, -200]}, "third": {"300 K": [-656, -458, -261, -40], "600 K": [-701, -502, -299, -86], "900 K": [-731, -532, -335, -154]}}, "conductivity_over_relaxation_time_1e18_per_ohm_m_s": {"300 K": [0.016, 0.16, 1.6, 14], "600 K": [0.014, 0.14, 1.4, 13], "900 K": [0.013, 0.13, 1.3, 12]}, "conductivity_over_relaxation_time_by_axis_1e18_per_ohm_m_s": {"best conducting": {"300 K": [0.045, 0.44, 4.4, 40], "600 K": [0.04, 0.39, 3.9, 36], "900 K": [0.035, 0.35, 3.5, 33]}, "second": {"300 K": [0.0027, 0.027, 0.26, 1.6], "600 K": [0.0017, 0.017, 0.17, 1.5], "900 K": [0.0016, 0.016, 0.16, 1.5]}, "third": {"300 K": [0.0017, 0.017, 0.17, 1.1], "600 K": [0.0014, 0.013, 0.13, 0.87], "900 K": [0.001, 0.01, 0.099, 0.76]}}, "fermi_level_above_the_conduction_band_bottom_eV": {"300 K": [-0.14, -0.08, -0.01, 0.08], "600 K": [-0.33, -0.21, -0.09, 0.06], "900 K": [-0.53, -0.35, -0.17, 0.04]}, "conductivity_mass_in_electron_masses": {"300 K": [1.7, 1.7, 1.8, 2.0], "600 K": [2.0, 2.0, 2.0, 2.2], "900 K": [2.2, 2.2, 2.2, 2.4]}, "seebeck_mass_in_electron_masses": {"300 K": [3.7, 3.7, 3.7, 3.2], "600 K": [3.1, 3.1, 3.1, 2.7], "900 K": [2.7, 2.7, 2.6, 2.4]}, "highest_power_factor_over_relaxation_time_1e10_W_per_m_K2_s": {"300 K": 16, "600 K": 26, "900 K": 33}, "doping_at_that_power_factor_per_cm3": {"300 K": 4e+20, "600 K": 6e+20, "900 K": 8e+20}, "seebeck_coefficient_at_that_power_factor_microvolt_per_K": {"300 K": -163, "600 K": -177, "900 K": -186}, "gap_of_these_bands_eV": 3.67}, "ground_state": {"method": "r²SCAN+rVV10", "program": "dft", "energy_above_hull_meV_per_atom": 380, "magnetic_order": "none"}, "notes_on_the_results": {"notes": ["The bands have a gap of 3.67 eV, against a gap of 3.68 eV without spin–orbit coupling.", "Within 0.3 eV of their bottom, the conduction bands have minima at the zone-boundary point k = (−0.5, 0.5, 0.5) (one valley). Here k is in the reciprocal axes of the conventional cell. Valleys with a barrier of under 15 meV between them count as one.", "The values without an axis are for grains of all orientations side by side. In so low a symmetry the axes are the conductivity's principal ones, which are found anew at each doping and temperature. It can conduct under 5% as well along the second and along the third as it does at best, so the coefficient there is of little use.", "The remaining notes are on the crystal's structure and ground state.", "Its volume ends 6% smaller than in the measured structure from which it began. The calculation leaves out thermal and zero-point expansion."]}, "run_times": {"this_property": ["r²SCAN single point (26 atoms, 36 k-points): 13 s on 4 vCPUs (Intel Xeon).", "r²SCAN single point (26 atoms, 140 k-points): 22 s on 16 vCPUs (Intel Xeon).", "r²SCAN single point with band energies, 3 runs (26 atoms, 36 k-points): from 6 s (bands at 73 k-points) to 9 s (bands at 45 k-points) on 16 vCPUs (AMD EPYC), summing to 24 s.", "r²SCAN+SOC single point with band energies, 3 runs (26 atoms, 36 k-points): from 82 s (bands at 71 k-points) to 6.6 min (bands at 301 k-points) on 16 vCPUs (AMD EPYC), summing to 9.6 min.", "BoltzTraP2, band interpolation and Boltzmann transport (26 atoms, 8 bands, 365 irreducible k-points): 8 s on 4 vCPUs (AMD EPYC).", "BoltzTraP2, band interpolation and search for valleys (26 atoms, 8 bands, 365 irreducible k-points): 5 s on 4 vCPUs (AMD EPYC).", "Together these used 2.8 vCPU-hours."]}}